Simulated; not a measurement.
{"formula": "GdY2N3", "space_group": "P-3m1", "property": "relaxed structure and formation energy", "method": {"name": "r²SCAN", "program": "dft", "known_error": "On compounds other than oxides and halides in our tests, it missed measured formation enthalpies by 0.06 eV per atom and volumes by 1.6% on average. Its competing phases and elements may have used any of our builds. Put on one zero, their energies agreed within 0.13 meV per atom in nine of ten, but about one magnetic run in fifty ended in another state."}, "notes": ["A learned potential took the relaxation's first steps, and DFT finished it. No distortion of lower symmetry was looked for, except any that an order of spins or orbitals brings, so the crystal may be unstable against one.", "The hull is built from a list of measured and predicted phases of these elements, in the same method. Most of those were relaxed by a learned potential and then loosely by DFT, which in a few left the potential's cell as it was.", "In our tests the cohesive energies of 22 transition metals missed by 0.4 eV per atom on average, and a compound carries its elements' errors in proportion.", "A label such as N1 counts that element's sites, in the structure's order.", "The formation energy is relative to ferromagnetic hcp Gd, hcp Y (ferromagnetic in r²SCAN, unlike the real metal; the moments lower that metal by about 40 meV per Y atom) and N₂ molecules.", "Our list of phases has no other structure of this formula, so none was compared.", "r²SCAN can choose the wrong magnetic order, or give one to a crystal that really has none."], "caution": "Some of these results are doubtful; see the notes after them.", "structure": {"cell": {"a": 3.48, "c": 8.529}, "sites": [["Gd", "1a", 0, 0, 0], ["Y", "2d", "1/3", "2/3", 0.3348], ["N", "1b", 0, 0, 0.5], ["N", "2d", "1/3", "2/3", 0.8305]], "relaxed_in": "r²SCAN", "before_relaxation": {"source": "a calculated one from the Open Quantum Materials Database", "space_group": "P-3m1", "cell": {"a": 3.479, "c": 8.515}, "sites": [["Gd", "1a", 0, 0, 0], ["Y", "2d", "1/3", "2/3", 0.3346], ["N", "1b", 0, 0, 0.5], ["N", "2d", "1/3", "2/3", 0.8314]]}}, "values": {"formation_energy_eV_per_atom": -1.896, "energy_above_hull_meV_per_atom": 3, "cohesive_energy_eV_per_atom": 6.33, "band_gap_eV": 0.17, "gap_is_direct": false, "least_direct_gap_eV": 0.6, "density_g_per_cm3": 7.0, "volume_Å3_per_atom": 14.91, "magnetic_order": "ferromagnetic", "kind_of_order_is_decided_in_this_method": false, "net_moment_μB_per_formula_unit": 7.0, "dimensions_of_bonding": 3, "is_polar": false, "nearest_neighbours_Å": {"Y–N": 2.45, "Gd–N": 2.48}, "neighbours": {"Gd": "6 N at 2.48 Å, 6 Gd at 3.48 Å and 6 Y at 3.49 Å [GdN₆ octahedron]", "Y": "6 N at 2.45 Å, 9 Y (3 at 3.46 and 6 at 3.48 Å) and 3 Gd at 3.49 Å [YN₆ octahedron]", "N1": "6 Y at 2.45 Å", "N2": "3 Y at 2.45 Å and 3 Gd at 2.48 Å"}, "lowest_mixture_of_other_formulas": [{"formula": "YN", "space_group": "Fm-3m", "share_of_atoms": 0.667, "formation_energy_eV_per_atom": -1.959, "structure_is_from": "the Materials Project"}, {"formula": "GdN", "space_group": "Fm-3m", "share_of_atoms": 0.333, "formation_energy_eV_per_atom": -1.779, "structure_is_from": "the Materials Project"}], "energy_above_that_mixture_meV_per_atom": 3}, "notes_on_the_results": {"notes": ["Through its 6 N, Gd shares edges with 6 Gd and 6 Y, and corners with 6 Y. Through its 6 N, Y shares edges with 3 Gd and 9 Y, and corners with 3 Gd and 3 Y (Y–N–Y 180°).", "The relaxed crystal is itself among the listed phases, one from OQMD.", "The magnetic order is undecided, since the lowest states are too close to rank with confidence.", "The gap depends on the order: in r²SCAN and on the same k-points, another state, with opposed spins and no net moment, has a gap that is 0.27 eV wider.", "The band gap is indirect, from Γ to M. Both edges of the gap belong to the majority spin. The least direct gap within one spin lies at M.", "In r²SCAN, a gap as narrow as this crystal's is often half the real one, or less."]}, "run_times": {"relaxation_and_ground_state": ["The learned potential PET-OMat, first guess at the structure, which DFT may not use (6 atoms): 9 s on 4 vCPUs (Intel Xeon).", "r²SCAN single point, 9 runs (spin-polarised): from 7 s (6 atoms, 144 k-points) to 17 s (12 atoms, 288 k-points) on 4 vCPUs, summing to 1.7 min.", "r²SCAN single point, 6 runs (spin-polarised, light settings): from 6 s (12 atoms, 144 k-points) to 23 s (24 atoms, 72 k-points) on 16 vCPUs, summing to 85 s.", "r²SCAN relaxation (6 atoms, 243 k-points, spin-polarised, 6 steps): 22 s on 4 vCPUs (Intel Xeon).", "r²SCAN single point with band energies (6 atoms, 576 k-points, bands at 139 k-points, spin-polarised): 9 s on 16 vCPUs (AMD EPYC).", "r²SCAN single point with band energies (6 atoms, 576 k-points, bands at 19 k-points, spin-polarised): 19 s on 4 vCPUs (Intel Xeon).", "Together these used 35 vCPU-minutes."]}}